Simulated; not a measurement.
{"step": "SiHOH* → OH* + SiH*", "face": "tetragonal MoSi₂(110)", "about": "Part of a network of reactions for the thermal atomic layer deposition of MoSi2 on itself. The slab was cut from the crystal at rev-vdW-DF2's lattice (a = 3.215, c = 7.867 Å), and is 6.8 Å thick, with its lowest 50% of atoms held and Mo and Si outermost. In rev-vdW-DF2 its surface energy is 8% above that of the lowest face that was tried, (112), at chemical potentials midway between those of the film's equilibria with its two neighbouring solids. In rev-vdW-DF2's tests of this slab with Cl, CO and an adatom, a finer k-mesh than the energies' moved an energy of adsorption by up to 0.005 eV (0.2%), a wider cell (where the site was the same) by 0.007 eV (0.3%), and more held layers by 0.04 eV (2.1%), where the percentages are of those energies' mean size. The film is taken to be this form of the crystal, though it may grow in another, or be amorphous.", "method": "Plane-wave PAW DFT in our DFT code. rev-vdW-DF2 made the structures and vibrations, from starts that learned potentials proposed, and r²SCAN+rVV10, optB88-vdW and RPBE are single points on those structures. optB88-vdW is close kin to rev-vdW-DF2, so their agreement shows little, and RPBE has no dispersion, so it binds large fragments too weakly. A star marks what is adsorbed. Each fragment is alone in its cell on a clean face, where a film that grows is crowded and rough. Energies are electronic, with no zero-point energy unless they say so. The slab is Mo28Si56, with its lowest 42 atoms held, in a cell of 1.25 nm² by 25 Å, with a dipole correction. Its k-mesh is 2×2 shifted for structures and 3×3 for energies, which are extrapolated from a Gaussian smearing of 0.2 eV. Each energy had a search for lower electronic states. rev-vdW-DF2's also tested for a magnet, and the other methods have spin only where it found one. Wavenumbers are with the slab held still, so by the reduced mass the stretch of a bond to one of its atoms is too low, by up to about half where that atom is much the lighter. Reactants and products are each at their lowest found, and apart, from runs that aren't among those timed here. Atoms count as bonded within 1.22 times the sum of their covalent radii plus 0.1 Å, and hollows of different stacking aren't told apart.", "search": "The learned potential PET-MAD began 18 scans and 40 guesses with the bonds half made, and refined the lowest, which it also tried at 24 other places. Another learned potential climbed from 32 copies of the lowest tops. DFT tried 3 of the lowest paths, and a lower one may exist. Moves between sites and conformers are taken to be faster than the step. One calculator jumped between all these structures, which is the likely cause of any warning on its trajectory's energy.", "known_errors": ["Against 15 barriers of small molecules on Ru, Rh, Ir and NiAl, derived from measurements (three are those of functionals that match molecular beams, one of them RPBE), the mean absolute error was 0.41 eV (46% of the mean size) in rev-vdW-DF2, 0.50 (55%) in r²SCAN+rVV10, 0.35 (39%) in optB88-vdW and 0.16 (18%) in RPBE. On average rev-vdW-DF2 put the 7 from the gas 0.56 eV (77%) too low, the 5 splittings on the surface 0.29 eV (31%) too low and the 3 recombinations 0.28 eV (22%) too high. In rev-vdW-DF2, 29 differences between them of over 0.2 eV (0.87 on average) were 58% off, and 86% had the right sign. So rev-vdW-DF2 missed our pass mark (0.2 eV and 25%, with differences under 50% off and 85% right in sign). RPBE met it. Trends between faces are barely tested. No measured case had a halogen, a precursor or a large ligand, or was on Mo or a silicide.", "A random 162 steps were searched again on PET-MAD alone, about three times as hard and from another seed. In rev-vdW-DF2 its top was over 0.1 eV lower (about 14% of a typical barrier) in 24, and that much higher in 11. Only 10 of the lower ones were converged saddles that lead to the products, and those were at most 0.5 eV lower.", "As a test of the program alone, VASP made r²SCAN+rVV10 single points on the same structures for 1099 steps of smaller fragments without spin. Its barriers differed from our DFT code's by a mean 0.004 eV (0.6% of their mean size), and by at most 0.03."], "outcome": "The top is a saddle that was converged on DFT's forces, with a negative curvature along its mode. DFT relaxations from its two sides gave the structures before and after it. Those could stop at 0.05 eV/Å, so either may be a shelf and no true minimum.", "top_above_the_reactants_eV": {"rev-vdW-DF2": 0.98, "r²SCAN+rVV10": 1.21, "optB88-vdW": 0.9, "RPBE": 1.06, "range": "0.31 eV, 30% of their mean size (0.31 eV without RPBE)"}, "reaction_energy_eV": {"rev-vdW-DF2": 0.17, "r²SCAN+rVV10": 0.18, "optB88-vdW": 0.14, "RPBE": 0.31, "range": "0.17 eV, 85% of their mean size (0.04 eV without RPBE)", "signs": "agree"}, "rates": {"about": "By transition-state theory, at kT/h over the highest in free energy of the top and the two sides, with no tunnelling, diffusion or count of equivalent paths. Where two fragments meet, a constant is per site, and is to be multiplied by both coverages. The adsorbate's atoms vibrate harmonically on a rigid slab, with imaginary modes and those under 50 cm⁻¹ raised to that, which understates the entropy of what is loosely bound.", "°C": [200, 300, 400], "forward": {"rev-vdW-DF2_zero_point_change_to_the_top_eV": -0.01, "rev-vdW-DF2_prefactor_over_the_top_at_300_°C_per_s": "3.4e+12", "log10_rate_constant_per_s": {"rev-vdW-DF2": [2.2, 4.0, 5.3], "r²SCAN+rVV10": [-0.2, 2.0, 3.6], "optB88-vdW": [3.1, 4.8, 5.9], "RPBE": [1.3, 3.3, 4.7], "range": [3.3, 2.8, 2.3], "range_without_RPBE": [3.3, 2.8, 2.3]}}, "backward": {"rev-vdW-DF2_zero_point_change_to_the_top_eV": -0.02, "rev-vdW-DF2_prefactor_over_the_top_at_300_°C_per_s": "5.7e+12", "log10_rate_constant_per_s": {"rev-vdW-DF2": [4.2, 5.8, 6.8], "r²SCAN+rVV10": [2.0, 3.9, 5.2], "optB88-vdW": [4.8, 6.2, 7.2], "RPBE": [4.9, 6.3, 7.3], "range": [2.9, 2.4, 2.1], "range_without_RPBE": [2.8, 2.3, 2.0]}}}, "in_rev-vdW-DF2": {"apart": {"SiHOH*": "Si to 2 Mo and 2 Si; H to 1 Mo", "OH*": "O to 1 Mo and 1 Si", "SiH*": "Si to 2 Mo and 2 Si"}, "along_the_path": {"before": {"eV_against_the_top_on_the_structures_mesh": -0.65, "parting_O1–Si3_Å": 1.67, "bonded": "Si to 1 Mo and 2 Si"}, "top": {"eV_against_the_top_on_the_structures_mesh": 0.0, "parting_O1–Si3_Å": 2.33, "bonded": "O to 1 Si; Si to 1 Mo and 2 Si"}, "after": {"eV_against_the_top_on_the_structures_mesh": -0.59, "parting_O1–Si3_Å": 4.6, "bonded": "O to 1 Mo and 1 Si; Si to 2 Mo and 2 Si"}}, "at_the_top": {"bonds_to_the_slab_Å": {"O1–Si(s)": [1.79], "Si3–Si(s)": [2.31, 2.57], "Si3–Mo(s)": [2.46]}, "own_bonds_Å": {"O1–H2": 0.98, "Si3–H4": 1.5}, "bader_charge_e": -0.67, "bader_charges_e": {"O1": -1.35, "H2": 0.54, "Si3": 0.75, "H4": -0.61}, "work_function_eV": {"clean": 4.45, "with_it": 4.34}, "d_band_centre_of_the_bonded_atoms_when_clean_eV": -0.11, "largest_move_of_a_slab_atom_Å": 0.47, "wavenumbers_cm-1": "192i 148 164 219 347 415 425 474 575 850 2116 3590", "structure_Å": "O1 0.00 0.00 2.21; H2 0.80 0.18 2.74; Si3 -1.64 1.60 1.81; H4 -1.60 2.13 3.21; Si(s) 0.34 -0.23 0.47; Si(s) -0.42 2.33 0.00; Si(s) -3.16 2.76 0.10; Mo(s) -2.34 0.19 -0.09"}}, "run_times": ["a search for a fragment's poses with the learned potential PET-MAD (88 atoms): 121 s on 16 vCPUs (AMD EPYC).", "a search for a step's saddles with the learned potential PET-MAD (88 atoms): 1,252 s on 16 vCPUs (AMD EPYC).", "rev-vdW-DF2 search for a saddle and its ends in our DFT code, with the learned potential PET-MAD choosing the steps (88 atoms): 743 s on 16 vCPUs (AMD EPYC).", "rev-vdW-DF2 relaxation of a slab in our DFT code (84 atoms): 23 s on 16 vCPUs (AMD EPYC).", "rev-vdW-DF2 single point on a slab in our DFT code, with a search for lower electronic states, 3 runs (84 to 88 atoms): 23 to 313 s each on 16 vCPUs (AMD EPYC).", "r²SCAN+rVV10 single point on a slab in our DFT code, with a search for lower electronic states, 2 runs (84 to 88 atoms): 89 to 217 s each on 16 vCPUs (AMD EPYC).", "optB88-vdW single point on a slab in our DFT code, with a search for lower electronic states, 2 runs (84 to 88 atoms): 34 to 119 s each on 16 vCPUs (AMD EPYC, Intel Xeon).", "RPBE single point on a slab in our DFT code, with a search for lower electronic states, 2 runs (84 to 88 atoms): 25 to 37 s each on 16 vCPUs (AMD EPYC).", "searches for saddles and their ends with a learned potential, and not DFT (88 atoms): 24 s on one shared H100.", "rev-vdW-DF2 force constants of an adsorbate by finite differences in our DFT code (88 atoms): 241 s on 16 vCPUs (AMD EPYC)."]}